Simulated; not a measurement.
{"what": "The passage of one V atom through monolayer h-BN with no defect.", "series": ["Metals through monolayer h-BN with no defect (the metal changes)", "V through openings in monolayer h-BN (the opening changes)", "V through sheets with no defect (the sheet changes)"], "method": "Plane-wave PAW DFT in our DFT code, with a smooth cutoff about 510 eV, Gaussian smearing of 0.01 eV, a dipole correction and a search for lower electronic states at each minimum and top. Structures, and every value that names no other method, are from r²SCAN+rVV10 on Γ alone, at its own lattice constant. The values of HSE06+rVV10, rev-vdW-DF2, RPBE are single points at those structures, and not their own minima or saddles. HSE06's rVV10 has our DFT code's own fitted damping. RPBE has no dispersion. VASP 6.6.1 repeated r²SCAN+rVV10's single points with its own PAW datasets, at 600 eV. The periodic cell is neutral, with one guest, and the sheet free-standing, with no substrate, metal film or field. Energies are static, with no zero-point or thermal terms, and with collinear spin and no spin–orbit coupling.", "search": "The learned potential PET-MAD-S 1.6 proposed the structures: it dropped the atom on up to ten spots of each face (or of one, where they're alike) and put it at 16 random places in the sheet, all within 2.3 Å of the cell's middle, and relaxed 10 ways through, of which 2 had their minima relaxed in DFT. The minima and tops given here were then relaxed in r²SCAN+rVV10, with every atom free and the cell fixed, the tops by a climbing elastic band. The atom was also dropped on any of the usual sites that those lacked in r²SCAN+rVV10 itself. The path is the lowest over all those hops, which may be joined through copies by symmetry. Hops that looked far lower than the highest weren't climbed. No path was tried on which the atom stays behind in place of one of the sheet's, so a lower route may exist.", "lab_check": "The barriers are unchecked, as we found no measured one for a metal's passage through a known opening. Against related measurements, mostly on supported sheets or bulk crystals, r²SCAN+rVV10 missed two of our marks. Taking a top under the free atom's energy plus 0.3 eV as passable, it gave 4 of 5 reported outcomes (3 of them inferred with DFT's help), but not the only one that was blocked, Au at bilayer silica. For K on graphene it gave a binding 46% (0.46 eV) stronger, and a height just over 7% lower, than those on graphite, against marks of 25% and 7%. It met our marks on 6 bond lengths in graphene's holes (1.2% off on average; 4 are EXAFS fits of N-doped carbon powders) and on adatoms' sites and magnetism (5 of 6 right, but not Co's site).", "known_errors": "The search can miss a lower path or minimum. A second one, with other random starts and twice the effort, moved 5 of 58 random cases' barriers by over 0.1 eV: one down by 0.4 eV (53%), and four up by 8 to 14%. Another learned potential led DFT to a barrier over 0.1 eV lower in 2 of 27 (by 4 to 5%), and to such a deeper minimum in 1 of 28 (by 7% of its binding). Cells about twice as large moved 10 barriers by 0.05 eV on average (1.5% of their mean, but 45% of the smallest), and their binding energies by up to 7%, though the cases that depend most on the k-mesh weren't among them. In 4 cases VASP, on the same structures, differed by up to 0.02 eV in the barrier (at most 8%) and up to 0.13 eV in the binding energy (29% of that one).", "definitions": "A minimum counts if the guest has pulled none of the sheet's atoms from its place, or else only where no other was found. A landing is the lowest such one that an atom dropped from that side relaxed into, which can lie within the sheet, or at which the proposed paths stopped at over 0.5 Å from the middle on that side, if the way from there has the same top. A barrier is the path's top over that landing, so it leaves out the energy to get away again afterwards. The binding energy is the free atom's and the empty sheet's, less that of the deepest minimum that counts, which needn't lie on the path. A height is over the sheet's middle plane, as that lies about the atom. The solid metal is bcc V.", "empty_sheet": {"cell": "B36N36", "unstrained_lattice_constant_A": 2.499, "faces_are_alike": true, "widest_straight_channel_radius_to_the_nuclei_A": 1.44, "buckling_A": 0.01, "cell_moment_muB": {"r²SCAN+rVV10": 0.0, "HSE06+rVV10": 0.0, "rev-vdW-DF2": 0.0, "RPBE": 0.0, "r²SCAN+rVV10 in VASP": 0.0}, "highest_filled_and_lowest_empty_level_from_the_upper_vacuum_eV": {"r²SCAN+rVV10": [-6.04, -0.84], "HSE06+rVV10": [-6.58, -1.03]}}, "free_atom_moment_muB": {"r²SCAN+rVV10": 5.0, "HSE06+rVV10": 5.0, "rev-vdW-DF2": 5.0, "RPBE": 5.0, "r²SCAN+rVV10 in VASP": 5.0}, "outcome": "In r²SCAN+rVV10 the cell's moment is 5 μB at the upper landing and 3 at the top, so the barrier assumes that the spin changes freely on the way.", "energies": {"barrier_from_above_eV": {"r²SCAN+rVV10": 5.03, "HSE06+rVV10": 5.5, "rev-vdW-DF2": 4.62, "RPBE": 4.61, "r²SCAN+rVV10 in VASP": 5.03}, "binding_energy_eV": {"r²SCAN+rVV10": 0.67, "HSE06+rVV10": 0.55, "rev-vdW-DF2": 0.77, "RPBE": 0.28, "r²SCAN+rVV10 in VASP": 0.66}, "top_over_the_free_atom_eV": {"r²SCAN+rVV10": 4.37, "HSE06+rVV10": 4.95, "rev-vdW-DF2": 3.85, "RPBE": 4.33, "r²SCAN+rVV10 in VASP": 4.37}, "deepest_minimum_over_the_solid_metal_eV": {"r²SCAN+rVV10": 4.25}, "top_over_the_solid_metal_eV": {"r²SCAN+rVV10": 9.28}}, "agreement": {"barrier_from_above": "The 4 functionals span 0.89 eV (18% of r²SCAN+rVV10's value), and agree on the sign.", "binding_energy": "The 4 functionals span 0.49 eV (73% of r²SCAN+rVV10's value), and agree on the sign.", "top_over_the_free_atom": "The 4 functionals span 1.10 eV (25% of r²SCAN+rVV10's value), and agree on the sign."}, "rates": {"about": "log₁₀ of the passages a second of an atom at the upper landing, by Arrhenius's law with an assumed, and not calculated, attempt frequency of 10¹³ per second. It leaves out getting away on the far side, and the atom's leaving by easier ways.", "at_100_C": {"r²SCAN+rVV10": -54.9, "HSE06+rVV10": -61.3, "rev-vdW-DF2": -49.4, "RPBE": -49.3, "spread_in_decades": 12.0}, "at_400_C": {"r²SCAN+rVV10": -24.7, "HSE06+rVV10": -28.2, "rev-vdW-DF2": -21.6, "RPBE": -21.5, "spread_in_decades": 6.7}}, "landing_from_above": {"height_A": 2.28, "nearest_neighbours_A": {"N": [2.25]}, "guest_hirshfeld_moment_muB": 4.43, "guest_bader_charge_e": 0.22, "largest_move_of_a_sheet_atom_A": 0.07, "cell_moment_muB": {"r²SCAN+rVV10": 5.0, "HSE06+rVV10": 5.0, "rev-vdW-DF2": 5.0, "RPBE": 5.0, "r²SCAN+rVV10 in VASP": 5.0}, "highest_filled_and_lowest_empty_level_from_the_upper_vacuum_eV": {"r²SCAN+rVV10": [-3.08, -1.97], "HSE06+rVV10": [-3.91, -1.57]}}, "top_of_the_path": {"height_A": -0.2, "nearest_neighbours_A": {"N": [1.82, 1.82, 1.96], "B": [2.18, 2.56, 2.56]}, "guest_hirshfeld_moment_muB": 2.0, "guest_bader_charge_e": 1.42, "sheet_bonds_opened": ["B–N from 1.44 to 3.53 Å", "B–N from 1.44 to 3.53 Å"], "largest_move_of_a_sheet_atom_A": 2.39, "cell_moment_muB": {"r²SCAN+rVV10": 3.0, "HSE06+rVV10": 3.0, "rev-vdW-DF2": 3.0, "RPBE": 3.0, "r²SCAN+rVV10 in VASP": 3.0}, "highest_filled_and_lowest_empty_level_from_the_upper_vacuum_eV": {"r²SCAN+rVV10": [-4.31, -2.82], "HSE06+rVV10": [-5.07, -2.46]}, "energy_of_bending_the_sheet_alone_eV": 11.92}, "path": {"about": "From above to below, in r²SCAN+rVV10. Energies count from the landing from above, and the images' include the smearing's entropy.", "steps": [{"minimum_eV": 0.0, "height_A": 2.28, "nearest_neighbours_A": {"N": [2.25]}}, {"hop": "climbed", "top_eV": 5.03, "images_height_A": [2.28, 2.23, 1.4, 0.99, -0.2, -1.79, -1.84, -2.16, -2.28], "images_eV": [0.0, 0.58, 3.78, 3.77, 5.03, 3.99, 1.13, 0.22, 0.0], "images_cell_moment_muB": [5.0, 5.0, 3.0, 3.0, 3.0, 3.0, 3.0, 5.0, 5.0]}, {"minimum_eV": 0.0, "height_A": -2.28, "nearest_neighbours_A": {"N": [2.25]}}], "higher_paths_tops_eV": [5.4]}, "structures": {"about": "Cartesian positions in Å, from r²SCAN+rVV10, of the guest and of 24 of the sheet's atoms about its way.", "cell": [[14.996, 0.0, 0.0], [-7.498, 12.987, 0.0], [0.0, 0.0, 14.0]], "empty": ["B 0.00 1.44 0.00", "N 1.25 0.72 0.00", "B -1.25 3.61 0.00", "N 0.00 2.89 0.00", "N -1.25 5.05 0.00", "B 2.50 -2.89 0.00", "B 1.25 -0.72 0.00", "N 2.50 -1.44 0.00", "B 2.50 1.44 0.00", "N 3.75 0.72 0.00", "B 1.25 3.61 0.00", "N 2.50 2.89 0.00", "N 1.25 5.05 0.00", "B 3.75 -0.72 0.00", "N -3.75 0.72 0.00", "B -2.50 -2.89 0.00", "B -3.75 -0.72 0.00", "N -2.50 -1.44 0.00", "B -2.50 1.44 0.00", "N -1.25 0.72 0.00", "N -2.50 2.89 0.00", "B 0.00 -2.89 0.00", "B -1.25 -0.72 0.00", "N 0.00 -1.44 0.00"], "landing_from_above": ["V 1.25 0.72 2.32", "B -0.01 1.45 0.05", "N 1.25 0.72 0.07", "B -1.25 3.61 0.00", "N 0.00 2.89 0.01", "N -1.25 5.05 -0.01", "B 2.50 -2.89 0.00", "B 1.25 -0.74 0.05", "N 2.50 -1.45 0.01", "B 2.51 1.45 0.05", "N 3.75 0.72 0.01", "B 1.25 3.61 0.01", "N 2.50 2.89 0.01", "N 1.25 5.05 -0.01", "B 3.75 -0.72 0.01", "N -3.75 0.72 -0.01", "B -2.50 -2.89 -0.01", "B -3.75 -0.72 -0.01", "N -2.50 -1.44 -0.01", "B -2.50 1.44 0.00", "N -1.25 0.72 0.01", "N -2.50 2.89 0.00", "B 0.00 -2.89 0.00", "B -1.25 -0.72 0.01", "N 0.00 -1.45 0.01"], "top_of_the_path": ["V 0.00 1.48 0.20", "B 0.01 2.23 2.25", "N 1.44 0.67 -0.57", "B -1.28 3.67 0.50", "N 0.00 3.19 1.17", "N -1.26 5.07 0.22", "B 2.51 -2.92 -0.26", "B 1.30 -0.75 -0.49", "N 2.53 -1.48 -0.33", "B 2.56 1.41 -0.12", "N 3.79 0.70 -0.04", "B 1.28 3.67 0.50", "N 2.47 2.85 0.26", "N 1.26 5.07 0.21", "B 3.77 -0.74 -0.16", "N -3.79 0.70 -0.04", "B -2.51 -2.92 -0.26", "B -3.77 -0.74 -0.16", "N -2.53 -1.48 -0.32", "B -2.56 1.41 -0.11", "N -1.43 0.67 -0.56", "N -2.47 2.86 0.27", "B 0.00 -2.89 -0.36", "B -1.30 -0.75 -0.49", "N 0.00 -1.44 -0.51"]}, "run_times": ["relaxation with r²SCAN+rVV10 in our DFT code (2 atoms): 4 s on 8 vCPUs (AMD EPYC).", "starting structures, relaxed by the learned potential PET-MAD-S 1.6 (72 atoms): 69 s on 4 vCPUs (AMD EPYC).", "r²SCAN+rVV10 relaxations in our DFT code, with searches for lower electronic states, 7 runs (72 to 73 atoms): 25 to 254 s each on 16 vCPUs (AMD EPYC, Intel Xeon).", "a search for resting places and paths, by the learned potential PET-MAD-S 1.6 (73 atoms): 1,372 s on 8 vCPUs (AMD EPYC).", "r²SCAN+rVV10 climbing elastic band in our DFT code, with a search for lower electronic states at its top, 2 runs (73 atoms): 1,564 to 1,899 s each on 16 vCPUs (AMD EPYC).", "single points in our DFT code, with searches for lower electronic states, by r²SCAN+rVV10, rev-vdW-DF2, RPBE, 4 runs (1 to 73 atoms): 69 to 242 s each on 16 vCPUs (AMD EPYC, Intel Xeon).", "HSE06+rVV10 single point in our DFT code, started from r²SCAN+rVV10's, with searches for lower electronic states, 4 runs (1 to 73 atoms): 19 to 37 s each on one H200.", "single points in our DFT code, with searches for lower electronic states, by r²SCAN+rVV10 (72 atoms): 97 s on 16 vCPUs (AMD EPYC).", "r²SCAN+rVV10 relaxation of the solid metal in our DFT code (1 atoms): 11 s on 8 vCPUs (AMD EPYC)."]}